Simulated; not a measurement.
{"formula": "C3H3O3F4", "space_group": "C2/c", "property": "relaxed structure and formation energy", "method": {"name": "r²SCAN+rVV10", "program": "dft", "known_error": "On molecular and organic crystals with hydrogen in our tests, none with a Hubbard U, it put 14 formation energies 0.1 eV per atom below their measured enthalpies, and made volumes 5% too small, on average. Its competing phases and elements may have used any of our builds. Put on one zero, their energies agreed within 0.13 meV per atom in nine of ten, but about one magnetic run in fifty ended in another state."}, "notes": ["The hull is built from a list of measured and predicted phases of these elements, in the same method. Most of those were relaxed by a learned potential and then loosely by DFT, which in a few left the potential's cell as it was.", "The formation energy leaves out zero-point energy, which matters with so much hydrogen.", "The cohesive energy is relative to free atoms, and not to free molecules.", "A label such as C1 counts that element's sites, in the structure's order.", "The formation energy is relative to graphite, H₂ molecules, O₂ molecules and F₂ molecules.", "Our list of phases has no other structure of this formula, so none was compared.", "In a crystal of molecules, the gap in r²SCAN+rVV10 was typically 35 to 45% narrower than by G₀W₀ in our tests."], "structure": {"cell": {"a": 21.492, "b": 4.917, "c": 10.657, "beta": 111.86}, "sites": [["C", "8f", 0.0249, 0.2197, 0.325], ["C", "8f", 0.0984, 0.2806, 0.3415], ["C", "8f", 0.1491, 0.2025, 0.4835], ["H", "8f", 0.1774, 0.287, 0.675], ["H", "8f", 0.2086, 0.1177, 0.8589], ["H", "8f", 0.2444, 0.151, 0.1535], ["O", "8f", 0.1405, 0.3399, 0.5779], ["O", "8f", 0.1917, 0.0285, 0.4949], ["O", "8f", 0.2265, 0.2024, 0.7961], ["F", "8f", 0.0052, 0.4092, 0.3929], ["F", "8f", 0.0237, 0.0262, 0.8802], ["F", "8f", 0.1049, 0.4515, 0.8213], ["F", "8f", 0.1127, 0.8612, 0.7469]], "relaxed_in": "r²SCAN+rVV10", "before_relaxation": {"source": "a measured one from the Crystallography Open Database", "space_group": "C2/c", "cell": {"a": 21.793, "b": 5.254, "c": 10.807, "beta": 111.7}, "sites": [["C", "8f", 0.0253, 0.2171, 0.322], ["C", "8f", 0.0971, 0.2616, 0.3371], ["C", "8f", 0.148, 0.1921, 0.4757], ["H", "8f", 0.1691, 0.288, 0.646], ["H", "8f", 0.2106, 0.145, 0.841], ["H", "8f", 0.2491, 0.19, 0.169], ["O", "8f", 0.1414, 0.3305, 0.5667], ["O", "8f", 0.1877, 0.026, 0.4878], ["O", "8f", 0.2261, 0.2134, 0.7917], ["F", "8f", 0.0083, 0.3966, 0.3905], ["F", "8f", 0.0234, 0.0079, 0.8782], ["F", "8f", 0.1053, 0.4913, 0.8141], ["F", "8f", 0.1096, 0.8751, 0.7444]]}}, "values": {"formation_energy_eV_per_atom": -1.275, "energy_above_hull_meV_per_atom": 175, "cohesive_energy_eV_per_atom": 4.52, "band_gap_eV": 5.25, "gap_is_direct": false, "least_direct_gap_eV": 5.32, "density_g_per_cm3": 2.07, "volume_Å3_per_atom": 10.05, "magnetic_order": "none", "dimensions_of_bonding": 0, "is_polar": false, "nearest_neighbours_Å": {"H–O": 0.97, "C–O": 1.23, "C–F": 1.34}, "neighbours": {"C1 and C2": "2 F at 1.34 to 1.35 Å (109° apart) and 2 C at 1.55 to 1.56 Å", "C3": "2 O at 1.23 and 1.28 Å (128° apart) and 1 C at 1.55 Å", "H1": "2 O at 1.08 and 1.39 Å (176° apart)", "H2 and H3": "1 O at 0.97 to 0.98 Å, facing 1 O at 1.77 to 1.87 Å (O–H···O 154 to 169°)", "O1": "1 H at 1.08 Å and 1 C at 1.28 Å", "O2": "1 C at 1.23 Å", "O3": "3 H (1 at 0.97, 1 at 0.98 and 1 at 1.39 Å)", "F1, F2, F3 and F4": "1 C at 1.34 to 1.35 Å"}, "lowest_mixture_of_other_formulas": [{"formula": "HF", "space_group": "Cmc2_1", "share_of_atoms": 0.462, "formation_energy_eV_per_atom": -1.678, "structure_is_from": "our own calculations"}, {"formula": "CO2", "space_group": "Pa-3", "share_of_atoms": 0.346, "formation_energy_eV_per_atom": -1.384, "structure_is_from": "the Materials Project"}, {"formula": "CF4", "space_group": "C2/c", "share_of_atoms": 0.096, "formation_energy_eV_per_atom": -2.036, "structure_is_from": "the Materials Project"}, {"formula": "C", "share_of_atoms": 0.096}], "energy_above_that_mixture_meV_per_atom": 175}, "measured": ["Measured at an unlisted temperature: a = 21.793 Å, b = 5.254 Å, c = 10.807 Å and β = 111.70° (Zeitschrift für Kristallographie - New Crystal Structures 214, 526, 1999; COD 8101585). The relaxed volume is 9.1% smaller. In the measured cell, the relaxed fractional coordinates put every atom but H within 0.23 Å of its measured place, and every H within 0.30 Å. A measured place of H is often rough, above all where it was found with X-rays, which hardly see H and put it too near the atom that it is bonded to.", "Measured: volume 11.06 Å³/atom (293 K, diffraction)."], "notes_on_the_results": {"notes": ["DFT reaches this structure both by itself and after a learned potential has taken the relaxation's first steps. No distortion of lower symmetry was looked for, except any that an order of spins or orbitals brings, so the crystal may be unstable against one.", "Its volume ends 9% smaller and its cell's b ends 6% shorter than in the measured structure from which it began. The calculation leaves out thermal and zero-point expansion.", "The strongest bonds, judged by their lengths, form separate C₆H₆O₆F₈ groups, and the shortest contact between those is H–O at 1.77 Å. Between atoms other than H it is F–F at 2.54 Å.", "The relaxed crystal is itself among the listed phases, and the Materials Project or the COD lists a sample in its space group.", "No moments survive from a start with parallel spins.", "The band gap is indirect, from a point near k = (1, 0.17, 0) to Γ. The least direct gap lies at a point near k = (0.08, 0.03, 0.25). Here k is in the reciprocal axes of the conventional cell."]}, "run_times": {"relaxation_and_ground_state": ["The learned potential PET-MAD, first guess at the structure, which DFT may not use (52 atoms): 19 s on 4 vCPUs (Intel Xeon).", "r²SCAN+rVV10 single point, 2 runs (52 atoms, 20 k-points, spin-polarised): 12 to 14 s each on 16 vCPUs (AMD EPYC).", "r²SCAN+rVV10 relaxation, 4 runs (52 atoms): from 16 s (15 k-points, 9 steps) to 29 s (20 k-points, 16 steps) on 16 vCPUs (AMD EPYC), summing to 82 s.", "r²SCAN+rVV10 single point with band energies, 2 runs (52 atoms, 24 k-points): 8 s (bands at 24 k-points) and 22 s (bands at 50 k-points) on 16 vCPUs.", "Together these used 38 vCPU-minutes."]}}